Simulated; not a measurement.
{"material": "A free film of anatase (I4₁/amd) TiO2 with (100) faces, 3 layers of cations thick, at its crystal's own lattice, bare", "series": ["A free film of anatase (I4₁/amd) TiO2 with (100) faces, at its crystal's own lattice, bare. What changes is the thickness."], "method": "Plane-wave PAW DFT in VASP 6.6.1, with static nuclei and a 600 eV cutoff, on a neutral periodic film of Ti6O12 with 14 Å of vacuum and a dipole correction. It was cut from the crystal's r²SCAN+rVV10 structure (indexed on a cell of 3.775, 3.775 and 9.530 Å at 90.0°, 90.0° and 90.0°), with a face of 3.775 × 9.530 Å at 90.0°. Energies are on a 3×1 k-mesh that is shifted off Γ. Levels are on a 4×2 one with Γ, which can miss a band's edge, and so are HSE06's energies, as differences from r²SCAN+rVV10's. One-shot HSE06 is HSE06's energy and levels on r²SCAN+rVV10's orbitals, without self-consistency. There is no vibrational energy, substrate or electrode. The learned potential PET-MAD, with an electrostatic term of ours, relaxed 208 arrangements of a face on 1 cut between the layers of cations, with the inside held, and then 16 whole films. With its steps, r²SCAN+rVV10 relaxed 2 structures, and this is the lowest that keeps the phase. The others ended -0.04 eV from it. No larger cell was searched, and no other phase unless the film fell into it. Every atom was free, with no symmetry. The other functionals' values are single points on that structure and on its crystal's. By our own marks, a film keeps its phase if at most a twentieth of its middle layers' bonds break, as few are new, and as vectors they lie within 0.35 Å of the crystal's on average. A bond that moves by over 1.2 Å counts as broken.", "known_errors": ["r²SCAN+rVV10's bare surface energies, as means over Wulff shapes, against 17 measured on oxides, nearly all by calorimetry on powders: 28% off on average (our mark is 25%), and 7 are too large in size; the changes between them are 79% off (mark 50%), and 37 of 49 go the right way. This missed our marks. The measurements disagree too: monoclinic ZrO2 has 3.45 J/m² by its heat of solution (Radha et al., 2009), and 1.93 by that of adsorbing water (Drazin and Castro, 2015).", "r²SCAN+rVV10's shifts of the outer atoms, against 18 from diffraction on TiO2, Al2O3, MgO and ZnO: 64% off on average (our mark is 40%), and 12 are too large in size; 16 of 18 have the right sign. This missed our marks.", "The crystals' ionisation energies in HSE06, one-shot or self-consistent, against 9 from photoemission on oxides and GaN: 7% off on average (our mark is 10%), and 3 are too large in size; the changes between them are 71% off (mark 50%), and 24 of 27 go the right way. This missed our marks.", "A search with twice the effort, from another seed, found a lower form, by over 0.02 J/m², in 0 of 40 bare films that keep their phase. The largest gain was 0.00 J/m², or 0% of their mean surface energy.", "The records give the forms so found, but a film with no such start may have missed as much.", "In PBEsol, Quantum ESPRESSO's energies for each area differ from VASP's by 1.1% on average, in 82 of our bare films.", "On average over the 83 of our bare TiO2 films that had both, one-shot HSE06 differs from self-consistent HSE06 by 1.2% in the energy for each area, -0.04 eV (-0.4%) in the ionisation energy and +0.40 eV (+10.1%) in the gap.", "All these functionals put the anatase, brookite and α-PbO₂-type crystals under rutile, but calorimetry has the first two 27 and 7 meV per cation over it (Ranade et al., 2002), so comparisons of TiO2's phases are biased against rutile."], "doubts": ["Some of these results are doubtful; see the notes after them."], "thickness_at_the_crystal's_density_nm": 0.57, "r²SCAN+rVV10_phase": "Of the 12 bonds that its middle has as cut, it has broken 0, and it has made 0 new. As vectors they lie 0.22 Å from the crystal's. The coordination there is 5.2. So it keeps its phase. It is only metastable, as another film that was found lies 0.04 eV a cell (6 meV per cation) lower in r²SCAN+rVV10, at the same lattice. Of the 12 bonds that that one's middle has as cut, it has broken 1, and it has made 0 new. As vectors they lie 0.29 Å from the crystal's. The coordination there is 5.3. So it narrowly fails our marks, and is counted as having left its phase, though it may only be a distorted form of that.", "energies": {"about": "The film's energy over that of its crystal, for the area of its two faces, so it's their mean.", "surface_energy_J_per_m2": {"r²SCAN+rVV10": 1.04, "r²SCAN": 0.869, "PBEsol": 0.782, "LDA": 0.994, "one-shot HSE06": 0.777, "HSE06": 0.787, "spread_as_percent_of_the_main_value": 25}, "the_compound's_usual_phase": "rutile (P4₂/mnm)", "the_film's_energy_over_that_phase's_crystal_meV_per_cation": {"r²SCAN+rVV10": 774.4, "r²SCAN": 607.6, "PBEsol": 522.1, "LDA": 708.4, "one-shot HSE06": 491.2, "HSE06": 497.3}, "its_own_crystal's_part_of_that_meV_per_cation": {"r²SCAN+rVV10": -4.3, "r²SCAN": -42.5, "PBEsol": -63.4, "LDA": -35.8, "one-shot HSE06": -90.5, "HSE06": -91.7}}, "r²SCAN+rVV10_stress": {"about": "The film's stress beyond its crystal's, as the mean of its two faces. It's positive where a face would shrink, and x is along the cell's first axis.", "surface_stress_N_per_m": {"xx": 2.67, "yy": 0.67, "xy": 0.0}}, "levels_eV": {"the_top's_vacuum_over_the_bottom's": {"r²SCAN+rVV10": 0.0, "r²SCAN": 0.0, "PBEsol": 0.0, "LDA": 0.0, "HSE06": 0.0}, "about_the_edges": "Against the vacuum beside each face. The film's own edges are its last filled and first empty levels, wherever in the film they lie. The crystal's edges are those of the bulk, placed by the mean potential at the middle layers' cations, so they leave out surface states and confinement.", "the_film's_own_edges": {"r²SCAN+rVV10": {"top": {"ionisation_energy": 7.26, "electron_affinity": 4.54}, "bottom": {"ionisation_energy": 7.26, "electron_affinity": 4.54}, "gap": 2.71}, "one-shot HSE06": {"top": {"ionisation_energy": 7.97, "electron_affinity": 3.73}, "bottom": {"ionisation_energy": 7.97, "electron_affinity": 3.73}, "gap": 4.24}, "HSE06": {"top": {"ionisation_energy": 7.97, "electron_affinity": 4.12}, "bottom": {"ionisation_energy": 7.98, "electron_affinity": 4.12}, "gap": 3.85}}, "the_crystal's_edges": {"r²SCAN+rVV10": {"top": {"ionisation_energy": 7.07, "electron_affinity": 4.52}, "bottom": {"ionisation_energy": 7.07, "electron_affinity": 4.52}, "gap": 2.55}, "one-shot HSE06": {"top": {"ionisation_energy": 7.76, "electron_affinity": 3.7}, "bottom": {"ionisation_energy": 7.76, "electron_affinity": 3.7}, "gap": 4.06}, "HSE06": {"top": {"ionisation_energy": 7.74, "electron_affinity": 4.07}, "bottom": {"ionisation_energy": 7.75, "electron_affinity": 4.08}, "gap": 3.67}}}, "r²SCAN+rVV10_structure": {"about": "Coordinations are Hoppe's effective ones, with their weighted bond lengths. An anion's charge is Bader's, with its hydrogens'. A face's anions are those down to 1.2 Å under its outer layer of cations.", "space_group_within_0.05_A": "Pmma", "its_cut_leaves_two_like_faces": true, "the_crystal": {"coordination": 6.0, "bond_A": 1.945, "bader_charge_e": 2.36, "anions": ["4 O on 3 cations at 1.95 Å, -1.18 e"]}, "layers_of_cations_from_the_top": {"coordination": [4.4, 5.2, 4.4], "bond_A": [1.878, 1.922, 1.878], "bader_charge_e": [2.29, 2.31, 2.29]}, "spacings_between_them_A": [1.813, 1.813], "their_changes_from_the_crystal's_percent": [-3.9, -3.9], "each_face's_anions_and_any_foreign_ones_inside": {"top": ["2 O on 2 cations at 1.83 Å, -1.04 e", "2 O on 3 cations at 2.01 Å, -1.25 e"], "bottom": ["2 O on 2 cations at 1.83 Å, -1.04 e", "2 O on 3 cations at 2.01 Å, -1.25 e"]}, "cell_A": [[3.775, 0.0, 0.0], [0.0, 9.53, 0.0], [0.0, 0.0, 18.4]], "fractional_positions": {"O": "0.9999 0.2046 0.6191; 0.4999 0.0262 0.6188; 0.4999 0.4308 0.5981; 0.9998 0.7999 0.5971; 0.4998 0.2442 0.5000; 0.9998 0.5332 0.5000; 0.4998 0.6945 0.4999; 0.9999 0.9911 0.4999; 0.9997 0.7999 0.4027; 0.4999 0.4308 0.4019; 0.4998 0.0263 0.3810; 0.9998 0.2046 0.3809", "Ti": "0.4999 0.2442 0.5987; 0.9999 0.9869 0.5983; 0.4998 0.4903 0.5000; 0.9998 0.7370 0.4999; 0.9998 0.9869 0.4015; 0.4998 0.2442 0.4013"}}, "notes_on_the_results": {"doubts": ["No barrier towards the lower film was calculated, so this one may only rest on a shoulder on the way there."]}, "run_times": ["a crystal's r²SCAN+rVV10 relaxation in VASP, with steps from PET-MAD, 2 runs (6 atoms): 218 to 370 s each on 8 vCPUs (AMD EPYC, Intel Xeon).", "a search of the faces with the learned potential PET-MAD, 2 runs (18 atoms): 93 to 171 s each on 16 vCPUs (AMD EPYC).", "a film's r²SCAN+rVV10 relaxation in VASP, with steps from PET-MAD, 2 runs (18 atoms): 393 to 578 s each on 8 vCPUs (AMD EPYC).", "a film's single points in VASP, in r²SCAN+rVV10, r²SCAN, PBEsol and the LDA, with Bader's charges by critic2 (18 atoms): 392 s on 8 vCPUs (AMD EPYC).", "a film's one-shot HSE06 single point in VASP, after one in r²SCAN+rVV10 (18 atoms): 258 s on 16 vCPUs (AMD EPYC).", "a film's HSE06 single point in VASP, after one in r²SCAN+rVV10 (18 atoms): 3,072 s on 16 vCPUs (Intel Xeon).", "a crystal's single points in VASP, in r²SCAN+rVV10, r²SCAN, PBEsol and the LDA, with Bader's charges by critic2, 3 runs (6 atoms): 139 to 302 s each on 8 vCPUs (AMD EPYC).", "a crystal's one-shot HSE06 single point in VASP, after one in r²SCAN+rVV10, 3 runs (6 atoms): 133 to 351 s each on 8 vCPUs (AMD EPYC).", "a crystal's HSE06 single point in VASP, after one in r²SCAN+rVV10, 2 runs (6 atoms): 2,179 to 2,556 s each on 32 vCPUs (AMD EPYC, Intel Xeon).", "a crystal's HSE06 single point in VASP, after one in r²SCAN+rVV10 (6 atoms): 1,172 s on 16 vCPUs (AMD EPYC).", "a crystal's r²SCAN+rVV10 relaxation in VASP, with steps from PET-MAD, 2 runs (12 to 24 atoms): 394 to 976 s each on 16 vCPUs (AMD EPYC, Intel Xeon)."]}